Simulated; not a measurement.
{"fragment": "CH3NCO", "formula": "C2H3NO", "face": "Cu(111)", "about": "Part of a network of reactions for the thermal atomic layer deposition of Cu on itself. The slab was cut from the crystal at rev-vdW-DF2's lattice (a = 3.608 Å), and is 6.2 Å thick, with its lowest 50% of atoms held. In rev-vdW-DF2's tests of this slab with Cl, CO and an adatom, a finer k-mesh than the energies' moved an energy of adsorption by up to 0.02 eV (1.4%), a wider cell (where the site was the same) by 0.03 eV (2.2%), and more held layers by 0.04 eV (3.0%), where the percentages are of those energies' mean size.", "method": "Plane-wave PAW DFT. rev-vdW-DF2 made the structures and vibrations, from starts that learned potentials proposed, and r²SCAN+rVV10, optB88-vdW and RPBE are single points on those structures. optB88-vdW is close kin to rev-vdW-DF2, so their agreement shows little, and RPBE has no dispersion, so it binds large fragments too weakly. A star marks what is adsorbed. Each fragment is alone in its cell on a clean face, where a film that grows is crowded and rough. Energies are electronic, with no zero-point energy unless they say so. The slab is Cu64, with its lowest 32 atoms held, in a cell of 0.90 nm² by 22.5 Å, with a dipole correction. Its k-mesh is 2×2 shifted for structures and 4×4 shifted for energies, which are extrapolated from a Gaussian smearing of 0.2 eV. Each energy had a search for lower electronic states. rev-vdW-DF2's also tested for a magnet, and the other methods have spin only where it found one. Free molecules and solids were relaxed in rev-vdW-DF2 too, in cells and meshes of their own, and each method has one cutoff for them and the slab. Atoms count as bonded within 1.22 times the sum of their covalent radii plus 0.1 Å, and hollows of different stacking aren't told apart. Wavenumbers are with the slab held still, so by the reduced mass the stretch of a bond to one of its atoms is too low, by up to about half where that atom is much the lighter.", "search": "The learned potential PET-MAD relaxed 112 starts, which were made by docking it at random sites. It then tried 64 changes to the lowest. Another learned potential relaxed 144 more starts. DFT relaxed 5 of the proposed structures.", "known_errors": ["Against 9 binding energies of H, O and small molecules on Ru, Rh and Ir, derived from measurements, the mean absolute error was 0.33 eV (29% of the mean size) in rev-vdW-DF2, 0.49 (43%) in r²SCAN+rVV10, 0.33 (29%) in optB88-vdW and 0.29 (25%) in RPBE. In rev-vdW-DF2, all of them were too strong. RPBE's error is mostly that of NH₃ and two alkanes, which it binds too weakly or not at all. In rev-vdW-DF2, 7 differences between them of over 0.2 eV (0.61 on average) were 25% off, and 100% had the right sign. So rev-vdW-DF2 missed our pass mark (0.2 eV and 25%, with differences under 50% off and 85% right in sign). Trends between faces are barely tested. No measured case had a halogen, a precursor or a large ligand, or was on Mo or a compound.", "A random 75 early fragments were searched again, about three times as hard and from another seed. In rev-vdW-DF2 that found a state over 0.1 eV lower (3% of a mean formation energy) in 6 of them, by at most 0.8 eV. The larger ones among them had had about 50 to 65 starts on PET-MAD, where later ones have 112."], "adsorption_energy_eV": {"reaction": "CH3NCO(g) → CH3NCO*", "rev-vdW-DF2": -0.41, "r²SCAN+rVV10": -0.7, "optB88-vdW": -0.42, "RPBE": 0.54, "range": "1.24 eV, 240% of their mean size (0.29 eV without RPBE)", "signs": "differ, but only by RPBE's"}, "formation_energy_eV": {"reaction": "2 CH4(g) + NH3(g) + H2O(g) → CH3NCO* + 5 H2(g)", "rev-vdW-DF2": 3.28, "r²SCAN+rVV10": 3.51, "optB88-vdW": 3.16, "RPBE": 4.45, "range": "1.29 eV, 36% of their mean size (0.35 eV without RPBE)", "signs": "agree"}, "desorption": {"about": "Whole, by detailed balance with an ideal gas, assuming that every collision sticks with no barrier, on 15 sites a nm². It may react sooner. The adsorbate's atoms vibrate harmonically on a rigid slab, with imaginary modes and those under 50 cm⁻¹ raised to that, which understates the entropy of what is loosely bound.", "°C": [200, 300, 400], "rev-vdW-DF2_zero_point_change_on_adsorbing_eV": 0.0, "free_energy_of_adsorption_at_10_Pa_eV": {"r²SCAN+rVV10": [0.62, 0.89, 1.16]}, "log10_rate_constant_per_s": {"r²SCAN+rVV10": [10.7, 11.9, 12.7]}, "unbound_at_this_structure_or_too_weakly_bound_for_a_rate_in": ["rev-vdW-DF2", "optB88-vdW", "RPBE"]}, "in_rev-vdW-DF2": {"bonded": "N to 2 Cu; C to 1 Cu", "bonds_to_the_slab_Å": {"N5–Cu(s)": [2.05, 2.06], "C6–Cu(s)": [1.99]}, "own_bonds_Å": {"C1–H2": 1.1, "C1–H3": 1.1, "C1–H4": 1.1, "C1–N5": 1.48, "N5–C6": 1.37, "C6–O7": 1.21}, "bader_charge_e": -0.57, "bader_charges_e": {"C1": 0.3, "H2": 0.01, "H3": 0.03, "H4": 0.03, "N5": -1.07, "C6": 1.2, "O7": -1.07}, "work_function_eV": {"clean": 5.02, "with_it": 5.11}, "d_band_centre_of_the_bonded_atoms_when_clean_eV": -2.44, "largest_move_of_a_slab_atom_Å": 0.11, "wavenumbers_cm-1": "49 100 111 155 187 235 249 290 514 700 871 1049 1072 1142 1381 1416 1432 1662 2928 3002 3015", "poses_and_their_eV_above_it_on_the_structures_mesh": [["N to 2 Cu; C to 1 Cu", 0.0], ["N to 1 Cu", 0.02]], "structure_Å": "C1 0.00 0.00 2.90; H2 0.06 1.06 2.61; H3 -0.91 -0.17 3.49; H4 0.87 -0.26 3.52; N5 -0.02 -0.82 1.67; C6 -0.08 -2.17 1.85; O7 -0.13 -2.82 2.87; Cu(s) 1.26 -0.58 0.08; Cu(s) -1.33 -0.58 0.09; Cu(s) -0.04 -2.95 0.02"}, "run_times": ["a search for a fragment's poses with the learned potential PET-MAD (71 atoms): 575 s on 16 vCPUs (AMD EPYC).", "relaxations with a learned potential, and not DFT (71 atoms): 33 s on one shared H100.", "rev-vdW-DF2 relaxation of a slab, 6 runs (64 to 71 atoms): 33 to 338 s each on 16 vCPUs (AMD EPYC, Intel Xeon).", "rev-vdW-DF2 single point on a slab, with a search for lower electronic states, 4 runs (64 to 71 atoms): 61 to 439 s each on 16 vCPUs (AMD EPYC, Intel Xeon).", "r²SCAN+rVV10 single point on a slab, with a search for lower electronic states, 2 runs (64 to 71 atoms): 156 to 232 s each on 16 vCPUs (AMD EPYC, Intel Xeon).", "optB88-vdW single point on a slab, with a search for lower electronic states, 2 runs (64 to 71 atoms): 51 to 111 s each on 16 vCPUs (AMD EPYC, Intel Xeon).", "RPBE single point on a slab, with a search for lower electronic states, 2 runs (64 to 71 atoms): 42 to 103 s each on 16 vCPUs (AMD EPYC, Intel Xeon).", "rev-vdW-DF2 force constants of an adsorbate by finite differences in the DFT code, 2 runs (71 atoms): 529 to 1,197 s each on 16 vCPUs (Intel Xeon)."]}